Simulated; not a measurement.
{"formula": "Mg2Zr", "space_group": "Cmcm", "property": "electric field gradients and quadrupole couplings", "method": {"name": "r²SCAN", "program": "dft", "known_error": "In our tests on 74 crystals, 83 quadrupole couplings of various elements lay typically 10% from the measured ones, and within 25% four times in five, though small ones can be far off."}, "notes": ["The gradients are for atoms at rest. Vzz is the tensor's principal value of largest size. A coupling is the size of eQVzz/h, for the isotope's tabulated quadrupole moment Q (Stone, IAEA, INDC(NDS)-0833, 2021). A site's number counts its element's sites in the structure's order."], "caution": "Some of these results are doubtful; see the notes after them.", "structure": {"cell": {"a": 3.086, "b": 17.322, "c": 5.06}, "sites": [["Mg", "4c", 0, 0.0546, 0.25], ["Mg", "4c", 0, 0.3881, 0.25], ["Zr", "4c", 0, 0.7263, 0.25]], "relaxed_in": "r²SCAN", "starting_structure": "a calculated one from the Alexandria database"}, "values": {"sites": {"Mg1": {"Vzz_1e21_V_per_m2": -0.58, "asymmetry": 0.3, "Vzz_axis": "along b", "isotope": "25Mg", "quadrupole_coupling_size_MHz": 2.81, "highest_NQR_line_MHz": 0.829}, "Mg2": {"Vzz_1e21_V_per_m2": -0.89, "asymmetry": 0.49, "Vzz_axis": "along b", "isotope": "25Mg", "quadrupole_coupling_size_MHz": 4.3, "highest_NQR_line_MHz": 1.24}, "Zr": {"Vzz_1e21_V_per_m2": -1.67, "asymmetry": 0.32, "isotope": "91Zr", "quadrupole_coupling_size_MHz": 7.1, "highest_NQR_line_MHz": 2.09}}}, "ground_state": {"method": "r²SCAN", "program": "dft", "energy_above_hull_meV_per_atom": 71, "magnetic_order": "none"}, "notes_on_the_results": {"notes": ["At Zr, a coarser mesh of k-points may change the gradient by up to a quarter, or by 0.04 × 10²¹ V/m² where it is small.", "The remaining notes are on the crystal's structure and ground state.", "Another structure of this formula, one from Alexandria in space group C2/m, lies 47 meV per atom below the crystal."]}, "run_times": {"this_property": ["r²SCAN single point with electric field gradients, 2 runs (6 atoms): 10 s (1,620 k-points) and 16 s (2,880 k-points) on 16 vCPUs (Intel Xeon)."]}}